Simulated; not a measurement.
{"formula": "LiTa3B8", "space_group": "P6/mmm", "property": "orbital make-up of the electronic states", "method": {"name": "r²SCAN, with Löwdin's projections of the states", "program": "our DFT code", "known_error": "In our tests on 61 crystals, our DFT code and VASP agreed within 0.05 eV on a centre and 1 point on a share nine times in ten, but another choice of orbitals often changes a share by 10 to 60% of itself, and typically moves a centre by 0.1 eV, or by 0.3 for an early metal's d and 0.7 for a metal's p."}, "notes": ["Our DFT code projects the states on free atoms' orbitals, made orthogonal by Löwdin's method, and our own script averages over energy, so counts and shares are approximate.", "A shell's centre is the mean energy of the middle 80% of its filled states, over all its element's atoms, and its marks are the means around their 10% and 90% points. Its count includes its share of the bonds, so a formally empty shell has one too.", "Energies are from the Fermi level, and states are counted down to −17 eV. A shell may have gaps between its marks, so its centre is a mean and needn't be a level. Weight in a distant band can pull a mark far out, and the centre too.", "Densities of states are of both spins, and are converged to about 5%, except beside narrow peaks and in dips. Those at the Fermi level are averaged over about 0.1 eV, so beside a steep edge they take in its tail.", "The rest of the states lies in shells that aren't named, such as most elements' outer s, or in no orbital, as between the atoms. Most metals' empty p shells aren't projected on, so their neighbours' counts and shares take in part of that weight.", "These states are calculated without spin–orbit coupling, which would split Ta 5d."], "values": {"filled_shells": {"Ta 5d": {"electrons_per_atom": 3.9, "centre_eV": -4.99, "lower_mark_eV": -10.4, "upper_mark_eV": -1.1}, "B 2p": {"electrons_per_atom": 2.5, "centre_eV": -5.83, "lower_mark_eV": -10.8, "upper_mark_eV": -2.3}}, "states_at_the_fermi_level_per_eV_per_atom": 0.21, "mean_states_per_eV_per_atom_in_ranges_from_the_fermi_level": {"−1.5 to 0 eV": 0.13, "−0.3 to 0 eV": 0.22, "0 to 0.3 eV": 0.2, "0 to 1.5 eV": 0.3}, "shares_at_the_fermi_level_percent": {"Ta 5d": 62, "B 2p": 34, "the rest": 4}, "states_at_the_fermi_level_per_eV_per_atom_of_its_element": {"Ta 5d": 0.52, "B 2p": 0.11}}, "structure": {"cell": {"a": 3.06, "c": 13.603}, "sites": [["Li", "1a", 0, 0, 0], ["Ta", "1b", 0, 0, 0.5], ["Ta", "2e", 0, 0, 0.2579], ["B", "4h", "1/3", "2/3", 0.134], ["B", "4h", "1/3", "2/3", 0.3778]], "relaxed_in": "r²SCAN", "starting_structure": "a calculated one, made by putting other elements into a structure from the Materials Project or the Crystallography Open Database and relaxing it with the learned potential PET-OMat"}, "ground_state": {"method": "r²SCAN", "program": "our DFT code", "energy_above_hull_meV_per_atom": 62, "magnetic_order": "none"}, "notes_on_the_results": {"notes": ["Within 1.5 eV of the Fermi level the density of states, per eV and atom and averaged over about 0.1 eV, is highest (0.38) at +1.40 eV. Within 1.5 eV of the Fermi level it is lowest (0.066) at −1.10 eV."]}, "run_times": {"this_property": ["Our DFT code, r²SCAN single point with density of states (12 atoms, 507 k-points, 3,125-point k-mesh for the density of states): 12 s on 16 vCPUs (Intel Xeon)."]}}